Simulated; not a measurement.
{"series": "GaN with n In on cation sites, in a cell of 48 formula units, as a film at 0% strain", "what_changes": "the number n", "about": "These values are gathered from the members' own records, and the series may have further members that aren't given here. A pair of members is compared in the methods that have both. The methods disagree on it if two put it in opposite orders, each by more than any stated margin, and it's otherwise too close to tell if one is within that margin. Signs are counted likewise. A percentage is null where the mean size is within the margin. Agreement between methods doesn't show that they're right.", "quantities": [{"quantity": "the wurtzite phase's gap, in eV", "methods_and_checks": ["DFT, from structures that the learned potential PET-MAD proposed. Each semilocal functional has its own relaxations, and any other method is a single point on those of r²SCAN+rVV10. A film is a bulk cell, strained from its own composition's stress-free wurtzite phase. The gap counts a defect's level. The nearest checks against measurements follow. The HSE06 gap, against AlScN, AlBN, AlYN and ZnMgO films: 12% off on 13 values (mark 10%); the changes are 39% off; 7 of 8 go the right way. This missed our marks."], "members": [{"member": "n = 0 (Ga48N48)", "r²SCAN+rVV10": 2.37, "r²SCAN": 2.36, "PBEsol": 1.89, "LDA": 2.13, "HSE06": 3.26, "G₀W₀@r²SCAN": 3.6}, {"member": "n = 4 (Ga44In4N48)", "r²SCAN+rVV10": 2.05, "r²SCAN": 2.05, "PBEsol": 1.6, "LDA": 1.82, "HSE06": 2.93}, {"member": "n = 8 (Ga40In8N48)", "r²SCAN+rVV10": 1.78, "r²SCAN": 1.77, "PBEsol": 1.34, "LDA": 1.54, "HSE06": 2.63}, {"member": "n = 16 (Ga32In16N48)", "r²SCAN+rVV10": 1.3, "r²SCAN": 1.3, "PBEsol": 0.91, "LDA": 1.08, "HSE06": 2.11}], "agreement": {"margin": 0.03, "all methods": {"on_each_member's_sign": {"agree": 4, "disagree": 0}, "on_each_pair's_order": {"agree": 6, "disagree": 0}}, "r²SCAN against r²SCAN+rVV10": {"on_each_member's_sign": {"agree": 4, "disagree": 0}, "on_each_pair's_order": {"agree": 6, "disagree": 0}, "mean_difference": -0.005, "mean_absolute_difference_as_percent_of_the_mean_size": 0.3, "mean_absolute_difference_in_changes_between_members_as_percent_of_their_mean_size": 1.1}, "PBEsol against r²SCAN+rVV10": {"on_each_member's_sign": {"agree": 4, "disagree": 0}, "on_each_pair's_order": {"agree": 6, "disagree": 0}, "mean_difference": -0.44, "mean_absolute_difference_as_percent_of_the_mean_size": 23.5, "mean_absolute_difference_in_changes_between_members_as_percent_of_their_mean_size": 8.0}, "LDA against r²SCAN+rVV10": {"on_each_member's_sign": {"agree": 4, "disagree": 0}, "on_each_pair's_order": {"agree": 6, "disagree": 0}, "mean_difference": -0.232, "mean_absolute_difference_as_percent_of_the_mean_size": 12.4, "mean_absolute_difference_in_changes_between_members_as_percent_of_their_mean_size": 2.0}, "HSE06 against r²SCAN+rVV10": {"on_each_member's_sign": {"agree": 4, "disagree": 0}, "on_each_pair's_order": {"agree": 6, "disagree": 0}, "mean_difference": 0.857, "mean_absolute_difference_as_percent_of_the_mean_size": 45.7, "mean_absolute_difference_in_changes_between_members_as_percent_of_their_mean_size": 7.8}}}, {"quantity": "the barrier to uniform reversal by the layered hexagonal structure, in meV per formula unit", "methods_and_checks": ["DFT, from structures that the learned potential PET-MAD proposed. Each semilocal functional has its own relaxations, and any other method is a single point on those of r²SCAN+rVV10. A film is a bulk cell, strained from its own composition's stress-free wurtzite phase. A barrier is its top over the starting state, so it leaves out the larger climb from any lower structure on the way. Barriers have no measured values. The nearest checks against measurements follow, for r²SCAN+rVV10. The steepest slope of a uniform reversal's energy against its polarisation, in stress-free cells, against alloy films' coercive fields: 4.0 times as large on 9 values (mark 50%). This missed our marks. In clamped AlScN it's 6 times. Films switch by nuclei and moving walls. That slope's relative changes, against those of coercive fields: the changes are 39% off; 12 of 14 go the right way. This met our marks."], "members": [{"member": "n = 0 (Ga48N48)", "r²SCAN+rVV10": 586.3, "r²SCAN": 577.3, "PBEsol": 559.0, "LDA": 587.4, "HSE06": 584.1, "RPA@r²SCAN": 597.7}, {"member": "n = 4 (Ga44In4N48)", "r²SCAN+rVV10": 568.3, "r²SCAN": 558.1, "PBEsol": 542.1, "LDA": 570.0, "HSE06": 566.5}, {"member": "n = 8 (Ga40In8N48)", "r²SCAN+rVV10": 552.3, "r²SCAN": 542.1, "PBEsol": 527.1, "LDA": 554.5, "HSE06": 551.4}, {"member": "n = 16 (Ga32In16N48)", "r²SCAN+rVV10": 519.9, "r²SCAN": 509.3, "PBEsol": 497.9, "LDA": 524.4, "HSE06": 520.0}], "agreement": {"margin": 2.0, "all methods": {"on_each_member's_sign": {"agree": 4, "disagree": 0}, "on_each_pair's_order": {"agree": 6, "disagree": 0}}, "r²SCAN against r²SCAN+rVV10": {"on_each_member's_sign": {"agree": 4, "disagree": 0}, "on_each_pair's_order": {"agree": 6, "disagree": 0}, "mean_difference": -10.0, "mean_absolute_difference_as_percent_of_the_mean_size": 1.8, "mean_absolute_difference_in_changes_between_members_as_percent_of_their_mean_size": 2.2}, "PBEsol against r²SCAN+rVV10": {"on_each_member's_sign": {"agree": 4, "disagree": 0}, "on_each_pair's_order": {"agree": 6, "disagree": 0}, "mean_difference": -25.2, "mean_absolute_difference_as_percent_of_the_mean_size": 4.5, "mean_absolute_difference_in_changes_between_members_as_percent_of_their_mean_size": 7.9}, "LDA against r²SCAN+rVV10": {"on_each_member's_sign": {"agree": 4, "disagree": 0}, "on_each_pair's_order": {"agree": 6, "disagree": 0}, "mean_difference": 2.38, "mean_absolute_difference_as_percent_of_the_mean_size": 0.4, "mean_absolute_difference_in_changes_between_members_as_percent_of_their_mean_size": 5.0}, "HSE06 against r²SCAN+rVV10": {"on_each_member's_sign": {"agree": 4, "disagree": 0}, "on_each_pair's_order": {"agree": 6, "disagree": 0}, "mean_difference": -1.2, "mean_absolute_difference_as_percent_of_the_mean_size": 0.2, "mean_absolute_difference_in_changes_between_members_as_percent_of_their_mean_size": 3.6}}}, {"quantity": "the barrier on the lowest free path found, in meV per formula unit", "methods_and_checks": ["DFT, from structures that the learned potential PET-MAD proposed. Each semilocal functional has its own relaxations, and any other method is a single point on those of r²SCAN+rVV10. A film is a bulk cell, strained from its own composition's stress-free wurtzite phase. A barrier is its top over the starting state, so it leaves out the larger climb from any lower structure on the way. On a free path the rows of atoms needn't reverse in step, so its barrier depends on the cell's size. The main method is r²SCAN+rVV10. The other methods have only the saddle that is highest in the main one. Barriers have no measured values. The nearest checks against measurements follow, for r²SCAN+rVV10. The steepest slope of a uniform reversal's energy against its polarisation, in stress-free cells, against alloy films' coercive fields: 4.0 times as large on 9 values (mark 50%). This missed our marks. In clamped AlScN it's 6 times. Films switch by nuclei and moving walls. That slope's relative changes, against those of coercive fields: the changes are 39% off; 12 of 14 go the right way. This met our marks."], "members": [{"member": "n = 0 (Ga48N48)", "r²SCAN+rVV10": 128.0, "r²SCAN": 121.4, "PBEsol": 120.1, "LDA": 128.4, "HSE06": 119.5}, {"member": "n = 4 (Ga44In4N48)", "r²SCAN+rVV10": 119.7, "r²SCAN": 112.9, "PBEsol": 112.1, "LDA": 120.1, "HSE06": 110.5}, {"member": "n = 8 (Ga40In8N48)", "r²SCAN+rVV10": 119.7, "r²SCAN": 113.1, "PBEsol": 111.8, "LDA": 119.8, "HSE06": 111.5}, {"member": "n = 16 (Ga32In16N48)", "r²SCAN+rVV10": 109.6, "r²SCAN": 102.9, "PBEsol": 102.5, "LDA": 110.1, "HSE06": 101.2}], "agreement": {"margin": 2.0, "all methods": {"on_each_member's_sign": {"agree": 4, "disagree": 0}, "on_each_pair's_order": {"agree": 5, "disagree": 0, "too_close_to_tell": 1}}, "r²SCAN against r²SCAN+rVV10": {"on_each_member's_sign": {"agree": 4, "disagree": 0}, "on_each_pair's_order": {"agree": 5, "disagree": 0, "too_close_to_tell": 1}, "mean_difference": -6.67, "mean_absolute_difference_as_percent_of_the_mean_size": 5.6, "mean_absolute_difference_in_changes_between_members_as_percent_of_their_mean_size": 1.3}, "PBEsol against r²SCAN+rVV10": {"on_each_member's_sign": {"agree": 4, "disagree": 0}, "on_each_pair's_order": {"agree": 5, "disagree": 0, "too_close_to_tell": 1}, "mean_difference": -7.63, "mean_absolute_difference_as_percent_of_the_mean_size": 6.4, "mean_absolute_difference_in_changes_between_members_as_percent_of_their_mean_size": 4.9}, "LDA against r²SCAN+rVV10": {"on_each_member's_sign": {"agree": 4, "disagree": 0}, "on_each_pair's_order": {"agree": 5, "disagree": 0, "too_close_to_tell": 1}, "mean_difference": 0.35, "mean_absolute_difference_as_percent_of_the_mean_size": 0.3, "mean_absolute_difference_in_changes_between_members_as_percent_of_their_mean_size": 2.2}, "HSE06 against r²SCAN+rVV10": {"on_each_member's_sign": {"agree": 4, "disagree": 0}, "on_each_pair's_order": {"agree": 5, "disagree": 0, "too_close_to_tell": 1}, "mean_difference": -8.57, "mean_absolute_difference_as_percent_of_the_mean_size": 7.2, "mean_absolute_difference_in_changes_between_members_as_percent_of_their_mean_size": 5.6}}}, {"quantity": "the polarisation that reverses by the layered hexagonal structure, in μC/cm²", "methods_and_checks": ["DFT, from structures that the learned potential PET-MAD proposed. Each semilocal functional has its own relaxations, and any other method is a single point on those of r²SCAN+rVV10. A film is a bulk cell, strained from its own composition's stress-free wurtzite phase. The nearest checks against measurements follow, for r²SCAN+rVV10. The polarisation, against the remanent one of AlScN, AlBN, AlYN, AlGdN, GaScN and ZnMgO films: 7% off on 15 values (mark 10%); the changes are 37% off; 6 of 6 go the right way. This met our marks."], "members": [{"member": "n = 0 (Ga48N48)", "r²SCAN+rVV10": 134.2, "r²SCAN": 133.6, "PBEsol": 133.6, "LDA": 136.6}, {"member": "n = 4 (Ga44In4N48)", "r²SCAN+rVV10": 131.4, "r²SCAN": 130.7, "PBEsol": 131.1, "LDA": 133.8}, {"member": "n = 8 (Ga40In8N48)", "r²SCAN+rVV10": 128.8, "r²SCAN": 128.1, "PBEsol": 128.6, "LDA": 131.3}, {"member": "n = 16 (Ga32In16N48)", "r²SCAN+rVV10": 124.0, "r²SCAN": 123.3, "PBEsol": 123.9, "LDA": 126.5}], "agreement": {"margin": 0.3, "all methods": {"on_each_member's_sign": {"agree": 4, "disagree": 0}, "on_each_pair's_order": {"agree": 6, "disagree": 0}}, "r²SCAN against r²SCAN+rVV10": {"on_each_member's_sign": {"agree": 4, "disagree": 0}, "on_each_pair's_order": {"agree": 6, "disagree": 0}, "mean_difference": -0.675, "mean_absolute_difference_as_percent_of_the_mean_size": 0.5, "mean_absolute_difference_in_changes_between_members_as_percent_of_their_mean_size": 0.9}, "PBEsol against r²SCAN+rVV10": {"on_each_member's_sign": {"agree": 4, "disagree": 0}, "on_each_pair's_order": {"agree": 6, "disagree": 0}, "mean_difference": -0.3, "mean_absolute_difference_as_percent_of_the_mean_size": 0.2, "mean_absolute_difference_in_changes_between_members_as_percent_of_their_mean_size": 4.8}, "LDA against r²SCAN+rVV10": {"on_each_member's_sign": {"agree": 4, "disagree": 0}, "on_each_pair's_order": {"agree": 6, "disagree": 0}, "mean_difference": 2.45, "mean_absolute_difference_as_percent_of_the_mean_size": 1.9, "mean_absolute_difference_in_changes_between_members_as_percent_of_their_mean_size": 1.2}}}]}